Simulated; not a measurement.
{"formula": "AgZnGaTe3", "space_group": "Cm", "property": "Bader charges", "method": {"name": "r²SCAN+rVV10, with Bader's analysis of the density", "program": "our DFT code", "known_error": "In our tests on over 100 crystals, our DFT code's and VASP's mean charges of an element differed by 0.01 e in the median, and by about 0.3 e at most, in perchlorates, where our DFT code's match a calculation with all the electrons."}, "notes": ["A Bader charge is not an oxidation state: in a salt it's usually smaller, and in an alloy it also counts how the atoms share the space.", "Our own script averages the atoms' charges, and gives any maximum of the density on a bond between two like atoms of a non-metal or metalloid to those atoms.", "The values leave out spin–orbit coupling.", "The remaining notes are on the crystal's structure and ground state.", "r²SCAN+rVV10 puts Cu's and Ag's filled d levels too high, so such a compound's gap is typically 0.6 to 1.1 eV too narrow, and can close.", "With spin–orbit coupling a gap in r²SCAN+rVV10 is usually too narrow, so it needn't be nearer the real one than the gap without."], "structure": {"cell": {"a": 14.477, "b": 4.325, "c": 6.267, "beta": 115.56}, "sites": [["Ag", "2a", 0, 0, 0], ["Zn", "2a", 0.333, 0, 0.3277], ["Ga", "2a", 0.6648, 0, 0.675], ["Te", "2a", 0.1721, 0, 0.4285], ["Te", "2a", 0.4974, 0, 0.7259], ["Te", "2a", 0.827, 0, 0.0823]], "relaxed_in": "r²SCAN+rVV10", "starting_structure": "a calculated one, made by putting other elements into a structure from the Materials Project or the Crystallography Open Database and relaxing it with the learned potential PET-OMat"}, "values": {"mean_charges_e": {"Ag": 0.13, "Zn": 0.59, "Ga": 0.72, "Te": -0.48}, "mean_basin_volumes_Å3": {"Ag": 24.9, "Zn": 17.0, "Ga": 18.3, "Te": 39.0}}, "ground_state": {"method": "r²SCAN+rVV10", "program": "our DFT code", "energy_above_hull_meV_per_atom": 17, "magnetic_order": "none"}, "run_times": {"this_property": ["Our DFT code, r²SCAN+rVV10 single point with Bader charges (6 atoms, 192 k-points): 25 s on 4 vCPUs (AMD EPYC)."]}}